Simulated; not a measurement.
{"formula": "SiC", "space_group": "P3m1", "property": "lattice thermal conductivity", "of": {"temperature_K": 600}, "method": {"name": "the phonons' Boltzmann equation with three-phonon, four-phonon and isotope scattering, and wave-like tunnelling between branches, on forces from r²SCAN", "program": "Our DFT code, phono3py 4.13 and FourPhonon 1.3, with our own scripts for the force constants", "known_error": "In our test of r²SCAN near 300 K on 44 crystals that are bonded in three dimensions, it lay typically 13% above single crystals' measured values and 50% above polycrystals', and one in ten was off by a factor of 2."}, "notes": ["The conductivity is a mean over directions, for the perfect lattice as it is at 0 K, whether or not that survives to this temperature.", "The force constants were fitted to the forces in 142 randomly displaced supercells, with Born charges found by perturbation theory in our DFT code with r²SCAN.", "The strongest bonds set the cubic forces' share, which says little of a loosely held atom.", "The carriers' medians are weighted by the heat that each mode carries, and that of the free path needn't be the product of the other two. These medians follow whichever modes still carry the heat, so more scattering can raise them.", "Branches are counted from the lowest at each wavevector.", "The phonons' mesh has 867 wavevectors, and a listed mode's share of the heat is that of all its equivalent wavevectors together. The modes nearest Γ also stand for the longer waves that the mesh misses, so their shares, and those of the lowest frequencies, depend on the mesh.", "Tunnelling between branches is in the conductivity, and is left out of the shares of the heat and of the medians. Tunnelling isn't calculated again for any figure in grains, with one isotope or without four-phonon scattering.", "The grains' walls are taken to scatter every phonon.", "Wavevectors q are in the reciprocal axes of the conventional cell.", "The remaining notes are on the crystal's structure and ground state.", "The gap in r²SCAN is typically 20 to 30% too narrow, by our tests."], "caution": "The crystal's structure or ground state is in some doubt; see the notes after the results.", "structure": {"cell": {"a": 3.078, "c": 12.593}, "sites": [["Si", "1a", 0, 0, 0], ["Si", "1a", 0, 0, 0.4005], ["Si", "1b", "1/3", "2/3", 0.2001], ["Si", "1b", "1/3", "2/3", 0.6005], ["Si", "1c", "2/3", "1/3", 0.8003], ["C", "1a", 0, 0, 0.15], ["C", "1a", 0, 0, 0.5509], ["C", "1b", "1/3", "2/3", 0.3505], ["C", "1b", "1/3", "2/3", 0.7505], ["C", "1c", "2/3", "1/3", 0.9503]], "relaxed_in": "r²SCAN", "starting_structure": "a calculated one from the Materials Project"}, "values": {"conductivity_W_per_m_K": 150, "conductivity_by_axis_W_per_m_K": {"a": 160, "b": 160, "c": 130}, "isotopically_pure_conductivity_W_per_m_K": 160, "conductivity_in_100_nm_grains_W_per_m_K": 64, "lattice_thermal_diffusivity_mm2_per_s": 45, "isochoric_heat_capacity_MJ_per_m3_K": 3.33, "heat_carriers": {"median_free_path_nm": 140, "median_speed_km_per_s": 6.9, "median_lifetime_ps": 19, "percent_of_heat_capacity_that_carries_half_the_heat": 1.9}, "frequency_below_which_heat_is_carried_cm-1": {"50%": 199, "90%": 395}, "percent_of_heat_by_frequency_cm-1": {"0 to 100": 20, "100 to 150": 15, "150 to 200": 16, "200 to 250": 9, "250 to 300": 14, "300 to 350": 10, "350 to 400": 6, "400 to 450": 4, "450 to 500": 2, "over 500": 4}, "percent_of_heat_by_branch": {"1": 24, "2": 19, "3": 12, "4": 9, "5": 8, "6": 4, "7 to 30": 23}, "modes_that_carry_the_most_heat": [{"branch": 2, "at": "q = (1/17, 0, 0)", "equivalent_wavevectors": 6, "frequency_cm-1": 59, "speed_km_per_s": 8.0, "lifetime_ps": 280, "percent_of_heat": 5.3}, {"branch": 1, "at": "q = (1/17, 0, 0)", "equivalent_wavevectors": 6, "frequency_cm-1": 53, "speed_km_per_s": 7.2, "lifetime_ps": 300, "percent_of_heat": 4.7}, {"branch": 4, "at": "q = (1/17, 0, 1/3)", "equivalent_wavevectors": 6, "frequency_cm-1": 136, "speed_km_per_s": 12, "lifetime_ps": 66, "percent_of_heat": 2.9}, {"branch": 1, "at": "q = (0, 1/17, 1/3)", "equivalent_wavevectors": 6, "frequency_cm-1": 78, "speed_km_per_s": 6.8, "lifetime_ps": 180, "percent_of_heat": 2.6}, {"branch": 1, "at": "q = (0, 0, 1/3)", "equivalent_wavevectors": 2, "frequency_cm-1": 64, "speed_km_per_s": 7.0, "lifetime_ps": 260, "percent_of_heat": 1.9}, {"branch": 2, "at": "q = (0, 0, 1/3)", "equivalent_wavevectors": 2, "frequency_cm-1": 64, "speed_km_per_s": 7.0, "lifetime_ps": 260, "percent_of_heat": 1.9}, {"branch": 5, "at": "q = (1/17, 1/17, 1/3)", "equivalent_wavevectors": 12, "frequency_cm-1": 187, "speed_km_per_s": 12, "lifetime_ps": 29, "percent_of_heat": 1.8}, {"branch": 3, "at": "q = (1/17, 0, 0)", "equivalent_wavevectors": 6, "frequency_cm-1": 95, "speed_km_per_s": 13, "lifetime_ps": 33, "percent_of_heat": 1.6}], "heat_capacity_weighted_anharmonic_linewidth_percent_of_frequency": 0.37, "cubic_forces_at_classical_thermal_displacements_percent_of_harmonic": 14, "four_phonon_percent_of_heat_carrying_phonons_scattering": 3, "tunnelling_percent_of_conductivity": 1}, "ground_state": {"method": "r²SCAN", "program": "our DFT code", "energy_above_hull_meV_per_atom": 0, "magnetic_order": "none"}, "notes_on_the_results": {"notes": ["The conductivity would be 4% higher without four-phonon scattering, and 4% lower in the relaxation-time approximation.", "Our own correction for the longest sound waves, which phono3py's mesh samples poorly, gives 10% of the conductivity.", "A separate calculation of its harmonic spectrum, by frozen waves, found no imaginary mode at its own wavevectors.", "The remaining notes are on the crystal's structure and ground state.", "Another structure of this formula is level with the crystal within the error of its estimate. The estimate rests on a stored DFT result in VASP's r²SCAN, shifted by a fit to the scale of our DFT code's r²SCAN. Only the shift depends on a structure that a learned potential relaxed."]}, "run_times": {"this_property": ["Drawing of randomly displaced supercells: 2 s on 4 vCPUs (AMD EPYC).", "Our DFT code, r²SCAN single point, 110 runs: from 4 s (40 atoms, 18 k-points) to 11 s (50 atoms, 24 k-points) on 16 vCPUs, summing to 13 min.", "Our DFT code, r²SCAN single point, 36 runs (30 atoms): from 5 s (18 k-points) to 10 s (24 k-points) on 4 vCPUs (AMD EPYC), summing to 4.6 min.", "Our DFT code, r²SCAN DFPT permittivity and Born charges with their ground state (10 atoms, 144 k-points, 144-point k-mesh for the density and further k-points of its own for the field's response): 10 s on 16 vCPUs (AMD EPYC).", "phono3py and FourPhonon, phonon Boltzmann transport with three-phonon scattering and randomly sampled four-phonon processes, after a fit of force constants to given forces (10 atoms, 867 three-phonon q-points): 2.8 min on 16 vCPUs (Intel Xeon).", "Together these used 4.6 vCPU-hours."]}}